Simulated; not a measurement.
{"formula": "BiCuPtS3", "space_group": "P2_12_12_1", "property": "surface energy and band edges", "of": {"face": "(1 0 0)", "termination": "Bi, with Cu at 0.56 Å, 3 S at 1.75 Å, Bi at 2.48 Å, 2 Pt at 2.92 Å, Cu at 3.03 Å and 3 S at 4.09 Å beneath it as cut"}, "method": {"name": "r²SCAN on a slab, with HSE06 for the band edges that are marked so", "program": "dft", "known_error": "In our tests on ten faces, ionisation energies were on average 0.4 eV off in HSE06 and 0.8 in r²SCAN, and up to 1.1 and 1.7 too low (MgO), and seven faces' affinities 0.3 and 0.4 eV off on average, and up to 0.9 and 1.2; the surface energy is untested."}, "notes": ["The band edges are the crystal's own, and leave out the face's states in the gap.", "The cut isn't flat, but goes round some atoms.", "The slab is bare and stoichiometric. A learned potential (PET-OMat) chose its cut and starting positions, from which r²SCAN relaxed it, with its middle held. A reconstruction may have been missed.", "The remaining notes are on the crystal's structure and ground state.", "The ground state's band edges weren't searched for again with spin–orbit coupling, so its gap with that may be too wide. The ground state's two gaps alone don't show whether spin–orbit coupling has inverted the bands.", "r²SCAN puts Cu's and Ag's filled d levels too high, so such a compound's gap is typically 0.6 to 1.1 eV too narrow, and can close.", "With spin–orbit coupling a gap in r²SCAN is usually too narrow, unless the bands are inverted, so it needn't be nearer the real one than the gap without."], "caution": "Some of these results are doubtful; see the notes after them.", "values": {"surface_energy_J_per_m2": 0.6, "ionisation_energy_eV": 3.36, "electron_affinity_eV": 2.68, "ionisation_energy_hse06_eV": 3.67, "electron_affinity_hse06_eV": 2.4, "gap_at_face_eV": 0.47, "empty_surface_states_below_conduction_bottom_eV": 0.2, "tensile_surface_stress_averaged_over_directions_N_per_m": 0.2, "outer_atoms_move_out_from_slab_middle_A": {"Bi": -0.21}}, "structure": {"cell": {"a": 4.951, "b": 7.755, "c": 12.642}, "sites": [["Bi", "4a", 0.0901, 0.1191, 0.1307], ["Cu", "4a", 0.0226, 0.119, 0.4389], ["Pt", "4a", 0.0049, 0.6324, 0.7496], ["S", "4a", 0.2342, 0.6357, 0.9127], ["S", "4a", 0.2392, 0.1266, 0.9109], ["S", "4a", 0.2379, 0.3809, 0.704]], "relaxed_in": "r²SCAN", "starting_structure": "a calculated one from the Materials Project", "slab": {"atoms": 120, "thickness_A": 24.8, "surface_cell": {"a": 7.76, "b": 12.64, "gamma": 90.0}}}, "ground_state": {"method": "r²SCAN", "program": "dft", "energy_above_hull_meV_per_atom": 0, "magnetic_order": "none"}, "notes_on_the_results": {"notes": ["Relaxing moves Cu atoms by up to 1.6 Å, so the values are of a face that has rearranged, and may no longer end as it was cut.", "The cut breaks 6.1 Cu–S (2.27 to 2.29 Å) and 2.0 Bi–S (2.88 Å) bonds per nm², besides 8.2 Bi–Pt (3.16 to 3.21 Å) contacts, for the two new faces together.", "The values leave out spin–orbit coupling, which takes the crystal's gap from 0.68 to 0.47 eV, and can move both band edges. If it inverts the bands, the real face may have states that cross the gap."]}, "run_times": {"this_property": ["The learned potential PET-OMat, first guess at the structure, which DFT may not use (24 atoms): 7 s on 4 vCPUs (Intel Xeon).", "The learned potential PET-OMat, screening and relaxations of candidate slabs, 3 runs (at most 128 atoms): from 51 s (1 face) to 6.6 min (15 faces) on 16 vCPUs (AMD EPYC), summing to 9.1 min.", "r²SCAN relaxation in a fixed cell (24 atoms, 15 k-points, cell with vacuum, 5 steps): 37 s on 4 vCPUs (AMD EPYC).", "r²SCAN relaxation in a fixed cell, 8 runs (cell with vacuum): from 30 s (48 atoms, 10 k-points, 6 steps) to 3.3 min (120 atoms, 6 k-points, 6 steps) on 16 vCPUs, summing to 10 min.", "r²SCAN single point, 3 runs (24 atoms): from 17 s (12 k-points, cell with vacuum) to 77 s (24 k-points, cell with vacuum) on 4 vCPUs, summing to 2.2 min.", "r²SCAN single point, 13 runs: from 13 s (24 atoms, 90 k-points) to 1.9 min (72 atoms, 12 k-points, cell with vacuum) on 16 vCPUs, summing to 11 min.", "r²SCAN single point with band energies, 4 runs (cell with vacuum): from 50 s (48 atoms, 24 k-points, bands at 22 k-points) to 5.5 min (120 atoms, 12 k-points, bands at 14 k-points) on 16 vCPUs, summing to 10 min.", "r²SCAN single point with band energies, 2 runs (24 atoms, bands at 1 k-point): 28 s (54 k-points) and 29 s (48 k-points) on 4 vCPUs (AMD EPYC).", "HSE06 single point with band energies (24 atoms, 54 k-points, bands at 7 k-points): 84 s on 32 vCPUs (AMD EPYC).", "HSE06 single point, 4 runs (cell with vacuum): from 48 s (24 atoms, 12 k-points) to 9.3 min (72 atoms, 6 k-points) on 16 vCPUs (AMD EPYC), summing to 15 min.", "Together these used 16 vCPU-hours.", "These runs were for 5 cuts of its faces together."]}}